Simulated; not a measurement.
{"material": "amorphous SiO₂/largely crystalline HfO₂ with an oxide layer of 75% In and 25% Ho", "family": "dipole layers between amorphous silica and largely crystalline hafnia", "design": {"dopant": "Ho", "codopant": "In", "share": 75}, "added_cations_1e14_per_cm2": {"Ho": 1.81, "In": 5.44}, "method": "Learned potentials made this structure. NEP89 quenched the two films, and PET-MAD relaxed them, and then, with every mass set to 25 u, melted the middle of the stack at 5000 K, held it at 3200 K for 4.5 ps, cooled it to 1400 K in 9 ps and then to 100 K, and relaxed it. r²SCAN in our DFT code at 500 eV (PAW, Γ point, dipole correction) then relaxed it for up to 12 steps, towards 0.12 eV/Å. Atoms tagged 0 stayed where the potentials put them, and those tagged 2 moved as one body. The undoped stacks' and crystalline oxides' values were calculated beforehand in our DFT code, with the same PAW files. A threshold shift is the vacuum step of a blank, which is the same stack with a layer of HfO₂, less this stack's. The learned potential is poor for open 4f shells, so it melted Y in place of Ho, and only the DFT relaxation tells the two apart. There Ho is trivalent, with its 4f electrons held in the core, so their levels are left out of the gap.", "check_against_measurements": "This method missed its check: for six elements, differences between mean shifts were 0.32 V off, where 0.25 was allowed and predicting no change gives 0.44. That supports a large change's direction, and not its size. The other quantities are unchecked. No measured shift was compared for Ho. No measured shift was compared for In.", "limits": "There is no silicon channel, gate metal or fixed charge, and the layer was put at the interface by hand. The potentials have no explicit long-range electrostatics. PET-MAD's energies favour large dipoles more than r²SCAN's do, so it probably exaggerates differences between layers. The slab's free faces can set its gap. The melt's height is fixed by an assumed volume for each oxide, which the added thickness mostly repeats.", "note": "This is one small glass. Its step scatters from glass to glass by 0.6 to 1.2 V, depending on the layer, so only the mean of many is a prediction. A state's shares are as our DFT code divides it among the atoms, and another division would give other shares.", "caution": "Some of these results are doubtful; see the notes after them.", "zero_of_the_shifts": "The blank only adds HfO₂ to HfO₂, which should shift nothing, yet its vacuum step lies 0.26 ± 0.05 V from that of the stack with no layer, for an unknown cause. So the zero of these shifts is unsure by about that much, and those from the blank were mostly more negative than the measured ones. This layer's mean shift is negative from the blank and positive from the stack with no layer, so the calculation doesn't show which way it moves a threshold.", "threshold_shift_of_all_cells_V": {"mean": -0.193, "standard_error": 0.067, "cells": 126, "mean_from_the_stack_with_no_layer": 0.059}, "r2SCAN": {"vacuum_step_hafnia_less_silica_eV": -0.817, "slab_gap_eV": 3.287, "highest_filled_state_shares": {"Si": 0.0, "O": 0.95, "Hf": 0.04, "In": 0.0, "Ho": 0.0}, "lowest_empty_state_shares": {"Si": 0.02, "O": 0.55, "Hf": 0.09, "In": 0.33, "Ho": 0.01}, "threshold_shift_V": -0.144, "largest_force_left_eV_per_angstrom": 0.091, "dopants": {"Ho": {"effective_coordination_number": 6.26, "oxygen_bond_angstrom": 2.277, "share_of_its_oxygens_on_Si": 0.29, "share_of_its_oxygens_on_Hf": 0.71}, "In": {"effective_coordination_number": 4.63, "oxygen_bond_angstrom": 2.141, "share_of_its_oxygens_on_Si": 0.19, "share_of_its_oxygens_on_Hf": 0.71}}, "Si_O_Si_bridges": 44, "oxygens_on_one_Si": 8, "O_O_bonds": 0}, "structure_from_the_learned_potentials": {"cell_angstrom": [10.5, 10.5, 29.0], "elements": "Si O Si O O Si Si O Si O O O O Si O Si O O O O Si O Si O O Si Si Si O O O O Si O O Si O O O Si O O O Si O Si O O O O O O O Si Si O O O O O O O Si Si Si O Si O O Si O O Hf Hf Hf Hf Hf O O O Hf Hf O Hf Hf O O O O O O Hf O O O O O O Hf Hf O Hf O O O O O O Hf O O O Hf O Hf O Hf Hf O O O O O Hf O Hf O O O O O Hf Hf O Hf Hf O O O O O O O O In O O O In O O Ho O O In Ho O In O In O O In O", "tags": "11110010100100000000010111100001010100101010001010110011000111111111001122212222211122112112121211111212111212122212112122121212122112212111212211111111111111111111", "positions_angstrom": [[6.962, 4.767, 9.232], [4.03, 3.637, 11.87], [1.733, 0.87, 11.798], [9.558, 8.946, 13.084], [0.617, 8.298, 5.904], [5.634, 7.336, 8.584], [4.73, 5.024, 11.352], [6.863, 6.361, 9.034], [0.321, 8.897, 12.166], [8.092, 10.269, 7.98], [0.619, 5.64, 6.039], [5.064, 8.134, 9.835], [3.835, 1.949, 5.413], [0.667, 4.243, 6.869], [4.625, 6.351, 7.758], [8.202, 0.136, 6.385], [4.425, 3.103, 7.655], [7.179, 9.641, 5.573], [0.771, 4.534, 8.468], [8.822, 2.155, 8.614], [4.677, 1.736, 8.493], [5.578, 4.422, 10.041], [8.435, 2.931, 7.247], [2.506, 8.608, 9.908], [7.768, 1.356, 16.035], [0.776, 5.983, 12.236], [4.389, 2.098, 11.512], [1.352, 7.004, 6.499], [7.817, 1.752, 6.262], [5.42, 7.312, 5.412], [9.778, 3.491, 6.547], [0.052, 9.151, 10.564], [3.579, 0.453, 6.056], [5.863, 1.553, 11.946], [2.006, 3.444, 6.437], [3.738, 7.899, 10.728], [9.753, 10.49, 5.905], [1.272, 7.04, 8.133], [3.737, 6.246, 10.857], [5.799, 8.831, 5.978], [4.155, 8.602, 12.109], [2.869, 7.014, 5.951], [3.234, 1.244, 12.312], [7.788, 0.97, 9.028], [6.238, 1.427, 8.817], [0.658, 9.84, 6.401], [8.122, 4.646, 10.371], [2.009, 0.063, 5.847], [9.719, 6.537, 9.676], [0.725, 9.852, 8.01], [7.875, 0.471, 10.553], [6.908, 9.738, 12.849], [3.978, 0.544, 7.634], [3.627, 3.347, 6.259], [8.685, 6.107, 10.881], [1.662, 0.588, 10.204], [5.976, 8.555, 7.571], [4.214, 4.76, 5.66], [7.401, 4.099, 7.77], [1.195, 7.541, 12.309], [7.698, 7.238, 11.35], [4.044, 1.851, 9.961], [9.878, 1.932, 13.352], [0.674, 5.949, 9.263], [7.196, 0.585, 12.018], [5.497, 5.582, 12.652], [1.25, 9.63, 9.557], [8.419, 1.303, 12.909], [4.566, 9.791, 5.495], [4.319, 6.324, 6.155], [0.545, 1.901, 12.232], [1.273, 5.521, 10.747], [6.798, 4.447, 22.056], [9.386, 2.694, 23.155], [4.135, 9.696, 23.148], [1.373, 10.289, 16.153], [9.388, 9.693, 23.152], [8.239, 0.947, 23.58], [5.389, 6.195, 21.572], [2.668, 6.196, 21.767], [1.552, 4.447, 22.059], [1.827, 6.56, 15.462], [5.669, 6.437, 16.954], [7.623, 2.566, 19.351], [9.385, 6.192, 23.154], [5.43, 4.449, 23.531], [1.4, 7.734, 19.933], [1.225, 4.641, 19.707], [0.179, 7.949, 23.521], [2.126, 9.478, 17.784], [6.935, 4.302, 19.965], [1.552, 7.947, 22.051], [8.632, 6.317, 18.362], [8.238, 4.447, 23.583], [0.861, 3.363, 16.653], [0.178, 4.442, 23.529], [2.324, 8.504, 15.123], [4.188, 4.867, 19.366], [0.972, 2.65, 18.687], [9.183, 7.815, 16.998], [2.672, 1.114, 15.436], [6.801, 7.942, 22.053], [2.928, 2.732, 18.147], [2.665, 2.699, 21.771], [6.956, 0.845, 19.989], [5.95, 2.492, 18.172], [5.03, 7.667, 14.485], [0.14, 2.689, 21.573], [4.422, 2.71, 19.49], [7.92, 6.193, 21.761], [1.297, 1.074, 19.944], [5.386, 2.705, 21.572], [6.802, 0.947, 22.053], [2.665, 9.697, 21.76], [5.815, 1.365, 16.292], [5.428, 0.948, 23.52], [0.854, 9.707, 19.223], [9.521, 2.577, 16.245], [8.239, 7.939, 23.58], [9.336, 2.806, 18.398], [7.914, 2.698, 21.766], [2.988, 7.95, 23.578], [4.161, 0.805, 19.773], [4.136, 2.698, 23.157], [9.751, 8.791, 18.622], [1.549, 0.946, 22.053], [8.552, 4.254, 16.074], [2.988, 0.945, 23.579], [5.597, 10.129, 17.585], [0.137, 9.698, 21.567], [5.429, 7.947, 23.524], [9.162, 5.299, 14.517], [2.869, 6.36, 19.166], [2.988, 4.45, 23.588], [4.137, 6.197, 23.157], [5.24, 9.605, 19.491], [5.388, 9.692, 21.564], [6.679, 8.155, 19.931], [4.209, 7.826, 19.145], [3.274, 5.156, 15.318], [0.144, 6.192, 21.574], [10.239, 1.099, 14.729], [0.179, 0.942, 23.527], [7.911, 9.694, 21.771], [3.769, 9.467, 13.915], [10.239, 6.514, 15.733], [1.474, 10.004, 12.65], [7.647, 8.585, 16.085], [5.405, 5.415, 15.048], [9.624, 5.741, 12.232], [9.634, 3.369, 13.995], [8.527, 10.003, 14.64], [0.37, 0.928, 17.538], [5.075, 3.103, 15.568], [2.929, 3.136, 15.952], [6.178, 6.218, 19.086], [1.957, 6.403, 17.44], [5.601, 8.451, 16.32], [10.184, 9.192, 15.907], [6.39, 7.563, 12.848], [7.406, 6.124, 14.33], [5.242, 10.402, 15.036], [10.214, 6.2, 19.554], [1.085, 5.448, 13.725]]}, "structure_after_r2SCAN": {"cell_angstrom": [10.5, 10.5, 29.0], "elements": "Si O Si O O Si Si O Si O O O O Si O Si O O O O Si O Si O O Si Si Si O O O O Si O O Si O O O Si O O O Si O Si O O O O O O O Si Si O O O O O O O Si Si Si O Si O O Si O O Hf Hf Hf Hf Hf O O O Hf Hf O Hf Hf O O O O O O Hf O O O O O O Hf Hf O Hf O O O O O O Hf O O O Hf O Hf O Hf Hf O O O O O Hf O Hf O O O O O Hf Hf O Hf Hf O O O O O O O O In O O O In O O Ho O O In Ho O In O In O O In O", "tags": "11110010100100000000010111100001010100101010001010110011000111111111001122212222211122112112121211111212111212122212112122121212122112212111212211111111111111111111", "positions_angstrom": [[6.953, 4.768, 9.234], [4.039, 3.716, 11.891], [1.708, 0.959, 11.721], [9.466, 9.002, 13.012], [0.617, 8.298, 5.904], [5.634, 7.336, 8.584], [4.746, 5.102, 11.363], [6.863, 6.361, 9.034], [0.263, 8.976, 12.141], [8.092, 10.269, 7.98], [0.619, 5.64, 6.039], [5.075, 8.144, 9.827], [3.835, 1.949, 5.413], [0.667, 4.243, 6.869], [4.625, 6.351, 7.758], [8.202, 0.136, 6.385], [4.425, 3.103, 7.655], [7.179, 9.641, 5.573], [0.771, 4.534, 8.468], [8.822, 2.155, 8.614], [4.677, 1.736, 8.493], [5.57, 4.452, 10.051], [8.435, 2.931, 7.247], [2.501, 8.607, 9.828], [7.885, 1.594, 15.841], [0.768, 6.07, 12.201], [4.383, 2.186, 11.49], [1.352, 7.004, 6.499], [7.817, 1.752, 6.262], [5.42, 7.312, 5.412], [9.778, 3.491, 6.547], [0.05, 9.149, 10.524], [3.579, 0.453, 6.056], [5.88, 1.677, 11.884], [2.006, 3.444, 6.437], [3.727, 7.949, 10.695], [9.753, 10.49, 5.905], [1.272, 7.04, 8.133], [3.728, 6.299, 10.87], [5.799, 8.831, 5.978], [4.047, 8.752, 12.018], [2.869, 7.014, 5.951], [3.231, 1.281, 12.254], [7.788, 0.97, 9.028], [6.238, 1.427, 8.817], [0.658, 9.84, 6.401], [8.111, 4.672, 10.378], [2.009, 0.063, 5.847], [9.689, 6.526, 9.582], [0.725, 9.852, 8.01], [7.891, 0.478, 10.538], [6.907, 9.88, 12.818], [3.978, 0.544, 7.634], [3.627, 3.347, 6.259], [8.677, 6.16, 10.814], [1.666, 0.605, 10.145], [5.976, 8.555, 7.571], [4.214, 4.76, 5.66], [7.401, 4.099, 7.77], [1.164, 7.635, 12.367], [7.716, 7.331, 11.239], [4.033, 1.916, 9.946], [9.914, 2.107, 13.203], [0.662, 5.962, 9.234], [7.202, 0.707, 11.975], [5.552, 5.714, 12.616], [1.255, 9.634, 9.538], [8.451, 1.45, 12.802], [4.566, 9.791, 5.495], [4.319, 6.324, 6.155], [0.572, 2.078, 12.07], [1.278, 5.629, 10.719], [6.971, 4.963, 21.771], [9.558, 3.21, 22.869], [4.308, 10.212, 22.862], [1.45, 10.568, 15.843], [9.56, 10.209, 22.867], [8.411, 1.463, 23.295], [5.562, 6.711, 21.286], [2.84, 6.712, 21.482], [1.724, 4.963, 21.773], [1.878, 6.881, 15.236], [5.72, 6.707, 16.795], [7.741, 3.056, 19.065], [9.557, 6.708, 22.868], [5.602, 4.966, 23.246], [1.648, 8.261, 19.672], [1.362, 5.135, 19.461], [0.351, 8.465, 23.235], [2.277, 9.94, 17.532], [7.039, 4.772, 19.696], [1.724, 8.463, 21.765], [8.663, 6.626, 18.169], [8.41, 4.963, 23.297], [0.938, 3.676, 16.478], [0.351, 4.958, 23.243], [2.428, 8.828, 14.934], [4.311, 5.361, 19.164], [1.102, 3.257, 18.557], [9.227, 8.051, 16.774], [2.634, 1.499, 15.189], [6.973, 8.458, 21.767], [3.042, 3.224, 17.92], [2.837, 3.215, 21.485], [7.112, 1.332, 19.7], [6.072, 2.952, 17.89], [5.143, 7.983, 14.37], [0.313, 3.205, 21.287], [4.564, 3.22, 19.224], [8.092, 6.709, 21.475], [1.455, 1.585, 19.652], [5.558, 3.221, 21.286], [6.974, 1.463, 21.767], [2.837, 10.213, 21.474], [5.938, 1.738, 16.064], [5.6, 1.464, 23.234], [0.929, 10.266, 18.863], [9.667, 2.713, 16.123], [8.411, 8.456, 23.295], [9.524, 3.116, 18.242], [8.086, 3.214, 21.48], [3.161, 8.466, 23.292], [4.33, 1.308, 19.511], [4.308, 3.214, 22.872], [9.969, 8.911, 18.437], [1.722, 1.462, 21.768], [8.637, 4.395, 16.0], [3.161, 1.461, 23.293], [5.703, 10.542, 17.31], [0.31, 10.214, 21.282], [5.602, 8.463, 23.238], [9.228, 5.435, 14.466], [3.032, 6.877, 18.891], [3.16, 4.966, 23.302], [4.309, 6.713, 22.871], [5.394, 10.105, 19.231], [5.56, 10.208, 21.279], [6.836, 8.658, 19.651], [4.421, 8.298, 18.756], [3.324, 5.504, 15.124], [0.316, 6.708, 21.288], [10.319, 1.262, 14.552], [0.351, 1.458, 23.241], [8.084, 10.21, 21.485], [3.948, 9.746, 13.752], [10.301, 6.749, 15.571], [1.334, 10.152, 12.605], [7.667, 8.866, 15.956], [5.475, 5.626, 14.957], [9.623, 5.85, 12.164], [9.649, 3.526, 13.851], [8.563, 10.232, 14.53], [0.319, 1.112, 17.298], [5.132, 3.459, 15.337], [2.971, 3.474, 15.705], [6.321, 6.679, 18.886], [2.056, 6.847, 17.195], [5.622, 8.726, 16.243], [10.248, 9.422, 15.717], [6.558, 7.694, 12.83], [7.494, 6.318, 14.279], [5.298, 10.866, 14.797], [10.346, 6.877, 19.295], [1.082, 5.498, 13.666]]}, "notes_on_the_results": {"known_limit": "Where our DFT code holds a lanthanide's 4f shell in the core, it uses pslibrary's PAW files with an added f projector. That projector was set by agreement with VASP, so a repeat in VASP isn't wholly independent. "}, "run_times": ["melt and quench of 2 cells with the learned potential PET-MAD, 64 runs (164 atoms): 1,989 to 6,169 s each on 4 vCPUs (AMD EPYC, Intel Xeon).", "r²SCAN relaxation in our DFT code, 128 runs (164 atoms): 141 to 1,187 s each on 16 vCPUs (AMD EPYC, Intel Xeon).", "HSE06 single point in our DFT code, 4 runs (164 atoms): 423 to 1,317 s each on 16 vCPUs (AMD EPYC, Intel Xeon)."]}